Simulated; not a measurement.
{"formula": "BaCaCuSi3", "space_group": "Fmmm", "property": "plasma frequency and Fermi velocity", "method": {"name": "r²SCAN", "program": "The DFT code and BoltzTraP2 26.3.1", "known_error": "In our tests on 28 metals, its plasma frequencies missed the measured ones by 13% in the median and were mostly too high, most of all in the magnets Fe and FeSn, at 1.7 and 2.6 times the measured."}, "notes": ["BoltzTraP2 interpolated the bands from 381 irreducible k-points. The sums over the Fermi surface are at 300 K, without spin–orbit coupling. The plasma frequency is Drude's, unscreened. All electrons are taken to have one mean free path λ, which isn't calculated. Correlations that make electrons heavier are left out."], "caution": "Some of these results are doubtful; see the notes after them.", "values": {"plasma_frequency_eV": 1.49, "rms_fermi_velocity_1e5_m_per_s": 3.44, "resistivity_times_mean_free_path_1e-16_ohm_m2": 81.5, "lowest_plasma_frequency_eV": 0.96, "highest_plasma_frequency_eV": 2.12, "resistivity_times_mean_free_path_along_best_axis_1e-16_ohm_m2": 42.4, "resistivity_times_mean_free_path_along_worst_axis_1e-16_ohm_m2": 178}, "structure": {"cell": {"a": 8.159, "b": 9.39, "c": 14.376}, "sites": [["Ba", "8f", 0.25, 0.25, 0.25], ["Ca", "8h", 0, 0.2416, 0], ["Cu", "8i", 0, 0, 0.3354], ["Si", "8i", 0, 0, 0.1616], ["Si", "16n", 0.2441, 0, 0.419]], "relaxed_in": "r²SCAN", "starting_structure": "a calculated one from the Open Quantum Materials Database"}, "ground_state": {"method": "r²SCAN", "program": "dft", "energy_above_hull_meV_per_atom": 49, "magnetic_order": "none"}, "notes_on_the_results": {"notes": ["The plasma frequency is 2.12 eV along a, 1.12 along b and 0.96 along c, with a root mean square of 1.49. On their own k-mesh, these sums have 0.16 states per eV and atom at the Fermi level.", "The resistivity times λ is 42.4 × 10⁻¹⁶ Ω m² along a, 132 along b and 178 along c, with a harmonic mean of 81.5.", "In this method it has few carriers, whose number rests on a slight overlap of the bands, so these figures are only rough."]}, "run_times": {"this_property": ["r²SCAN single point with band energies, 5 runs (12 atoms, 189 k-points): from 8 s (bands at 136 k-points) to 32 s (bands at 320 k-points) on 16 vCPUs, summing to 89 s.", "BoltzTraP2, band interpolation and Boltzmann transport, 3 runs (12 atoms, 6 bands): from 2 s (62 irreducible k-points) to 3 s (381 irreducible k-points) on 4 vCPUs (AMD EPYC), summing to 8 s.", "Together these used 24 vCPU-minutes."]}}